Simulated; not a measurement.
{"formula": "Sr3Te2S", "space_group": "I4/mmm", "property": "point defect", "of": {"defect": "N on S's site"}, "method": {"name": "r²SCAN+rVV10 supercell at one k-point, searched from several starting structures in PBEsol, corrected for its size, and set against HSE06's band edges", "program": "VASP 6.6.1, with our DFT code for the band edges and the permittivity, and pydefect 0.10.1 for the correction", "known_error": "Twenty-four acceptors' levels were 0.26 eV from measured ones on average, and mostly too deep; formation energies were 0.5 eV off for Schottky and Frenkel pairs, nearly all in halides, and a like calculation of neutral oxygen vacancies was 0.8 eV off."}, "notes": ["Charges from +3 to −1 were calculated, in a supercell of 54 atoms whose images lie 13.7 Å apart. There, at one mean-value k-point, away from Γ, VASP relaxed 21 defect structures with PBEsol, and then, with r²SCAN+rVV10, the best at each charge that the defect held. A relaxation stops, often at its first step in the second functional, once it is predicted to gain under 4 meV more in the first or 8 meV in the second, and that gain is counted. One that runs out of steps may have up to 50 meV left. The size correction (after Kumagai and Oba) uses a static permittivity of 10.3 to 15.3 by axis.", "The remaining notes are on the crystal's structure and ground state.", "The gap in r²SCAN+rVV10 is typically 20 to 30% too narrow, by our tests.", "With spin–orbit coupling a gap in r²SCAN+rVV10 is usually too narrow, so it needn't be nearer the real one than the gap without."], "caution": "Some of these results are doubtful; see the notes after them.", "structure": {"cell": {"a": 4.589, "c": 19.305}, "sites": [["Sr", "2a", 0, 0, 0], ["Sr", "4e", 0, 0, 0.3433], ["Te", "4e", 0, 0, 0.168], ["S", "2b", 0, 0, 0.5]], "relaxed_in": "r²SCAN+rVV10", "starting_structure": "a calculated one from the Alexandria database"}, "values": {"host_band_gap_eV": 2.5, "stable_charges": null, "transition_levels": [{"charges": "+3/+2", "above_valence_band_eV": 0.04, "below_conduction_band_eV": 2.47}, {"charges": "+2/+1", "above_valence_band_eV": null, "below_conduction_band_eV": null}, {"charges": "+1/0", "above_valence_band_eV": null, "below_conduction_band_eV": null}, {"charges": "0/-1", "above_valence_band_eV": 0.99, "below_conduction_band_eV": 1.51}], "formation_energy_with_fermi_level_at_valence_band_top_eV": {"+3": 0.68, "+2": 0.71, "+1": null, "0": 1.92, "-1": 2.91}, "formation_energy_with_fermi_level_in_mid_gap_eV": 1.66, "growth_for_these_energies": {"favours_the_defect": "most", "chemical_potentials_from_elements_at_0_K_eV": {"N": -1.03, "S": -4.17}, "in_equilibrium_with": ["the phases into which the crystal would decompose, in its place", "N₂ gas at 1000 K and 1 bar", "solid SrS from the Materials Project", "solid SrTe from the Materials Project", "solid Sr₆N₂Te₃ (structure by analogy)"]}, "unpaired_electrons": {"+3": 2, "+2": 1, "+1": 0, "0": 1, "-1": 0}, "capture_of_a_carrier": {"charge_before": 0, "captures": "electron", "zero_phonon_line_eV": 1.51, "relaxation_energy_eV": 0.69, "mean_phonon_energy_meV": 17, "huang_rhys_factor": 39.9, "classical_barrier_to_nonradiative_capture_eV": 0.25, "emission_peak_if_radiative_eV": 0.83, "emission_width_at_300_K_eV": 0.45}}, "ground_state": {"method": "r²SCAN+rVV10", "program": "our DFT code", "energy_above_hull_meV_per_atom": 64, "magnetic_order": "none"}, "notes_on_the_results": {"notes": ["Aligned by the mean electrostatic potential, HSE06's valence-band top lies 0.28 eV below r²SCAN+rVV10's, and its conduction-band bottom 0.15 eV above r²SCAN+rVV10's, whose gap is 2.07 eV with the supercell's settings. These values leave out spin–orbit coupling, which narrows the ground state's gap by 0.26 eV. Unless it is said below, a deep level stays put while those edges move, so its depth changes by that edge's shift.", "At a charge of −1, it has 4 Sr at 2.48 to 2.54 Å, where S had 6 Sr at 3.03 to 3.24 Å (of which 2 Sr are now 3.95 Å away), and lies 0.6 Å off the site. At a charge of 0, with one unpaired electron and 93% of the atoms' spin on one N, it has 4 Sr at 2.59 to 2.72 Å, where S had 6 Sr at 3.03 to 3.24 Å (of which 2 Sr are now 4.15 to 4.18 Å away), and lies 0.7 Å off the site. At a charge of +2, with one unpaired electron and 75% of the atoms' spin on one N, it has 1 S at 1.68 Å and 2 Sr at 2.55 Å, where S had 6 Sr at 3.03 to 3.24 Å (of which 4 Sr are now 4.37 to 6.06 Å away), and lies 2.9 Å off the site. At a charge of +3, with two unpaired electrons and 66% of the atoms' spin on one N, it has 1 S at 1.60 Å and 2 Sr at 2.84 Å, where S had 6 Sr at 3.03 to 3.24 Å (of which 4 Sr are now 4.67 to 6.37 Å away), and lies 3.3 Å off the site.", "At a charge of +1 it or the atoms near it can rearrange, but the best such structure that was found misses being stable by 0.46 eV where it comes nearest: it has 1 S at 1.80 Å and 4 Sr at 2.69 to 2.77 Å, where S had 6 Sr at 3.03 to 3.24 Å (of which 2 Sr are now 4.79 Å away), and lies 1.5 Å off the site, and one S atom has moved 1.3 Å towards the defect's site.", "These energies put the crystal 64 meV per atom above its competing phases of other formulas, so it is taken as level with them, which narrows the chemical potentials' range or fixes them.", "At a charge of 0 the defect can capture an electron from the conduction-band bottom, which frees 1.51 eV. The atoms then move, by 4.3 amu^½ Å in mass-weighted distance, and give 0.69 eV to phonons, so the emission peaks at 0.83 eV. Of that relaxation, 0.20 eV is the correction for the cell's size, mostly for the ions' polarisation beyond it. The motion and its forces are only those within the cell. By the forces that set off that motion, the phonons' mean energy is 17 meV, and so the Huang–Rhys factor is 40. That makes the band 0.26 eV wide at half its height in the cold, and 0.45 eV at 300 K. The two states' parabolas cross 0.25 eV up, which is the classical barrier to capture without light. Any error in HSE06's gap passes into these energies. Stiff modes rule the phonons' mean energy, so the Huang–Rhys factor is a lower bound. In our tests in GaN, this method's emission peaks were 0.15 to 0.9 eV too low.", "That near the valence-band top, and at so high a charge, (+3/+2) may not lie in the gap at all, given the error of the correction for the cell's size.", "The closed shell at a charge of +1 came out unstable beside a stable open one, from whose structure it wasn't started. So a lower form or spin of it may have been missed, and its energy and levels aren't settled.", "These numbers aren't settled, and are only for information. The charges that came out stable are +3, +2, 0 and −1. With the Fermi level at the valence-band top, the formation energy came out at 1.78 eV at a charge of +1. Counted from the valence-band top, the runs put the level (+2/0) at 0.60 eV.", "N₂ is taken as no richer than at 1000 K and 1 bar, and all else is at 0 K. No growth is in equilibrium with so unstable a crystal. Its own atoms' chemical potentials are on average 0.06 eV higher than those that are used, and one element's may be many times that, which would shift the formation energies, but not the levels.", "The level (+3/+2) lies inside r²SCAN's own valence band, and would leave the gap if it moved with that edge to HSE06's. Each charge's spin was chosen at a k-point that splits degenerate levels, and in PBEsol unless another came close there, so a higher one may be the true one. At a charge of +2 and +3 it has moved so far that it is really an interstitial beside a vacancy. Only the nearest neighbours are listed, so longer bonds may be left out. HSE06 often makes so wide a gap too narrow, by a few tenths of an eV or, in the widest, by over 2 eV, so levels may lie further from one edge or both than is given, and one just inside the true gap may be missed. The edges' error also passes into the formation energies of charged states, and of those with a shallow or localised carrier."]}, "run_times": {"this_property": ["Our DFT code, r²SCAN single point, 2 runs (6 atoms): 5 s (75 k-points) and 7 s (243 k-points) on 4 vCPUs (AMD EPYC).", "Our DFT code, r²SCAN single point with band energies, 4 runs (6 atoms): from 5 s (75 k-points, bands at 6 k-points) to 10 s (75 k-points, bands at 50 k-points) on 4 vCPUs, summing to 30 s.", "Our DFT code, HSE06 single point with band energies (6 atoms, 75 k-points, bands at 3 k-points): 66 s on 16 vCPUs (Intel Xeon).", "Our DFT code, r²SCAN DFPT Γ-point phonons, permittivity and Born charges with their ground state (6 atoms, 72 k-points, further k-points of its own for the field's response): 26 s on 16 vCPUs (Intel Xeon).", "pydefect, finite-size charge corrections, 23 runs: 1 to 3 s each on 4 vCPUs, summing to 52 s.", "Its runs, timed or not, include those on the perfect crystal, and any on an element, but not those behind its hull of competing phases."]}}